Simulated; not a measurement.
{"formula": "Bi2FeTiO6", "space_group": "C2/c", "property": "magnetic ground state among collinear orders", "method": {"name": "r²SCAN+U (U = 2.5 eV on Fe and 1.4 eV on Ti)", "program": "dft", "known_error": "On oxides and halides with a U in our tests, it told rightly whether a magnet has a net moment or is an antiferromagnet in 158 of 184, missed measured ordered moments by 0.3 μB on average, and gave an order to 10 of 11 that really have none. Its competing phases and elements may have used any of our builds. Put on one zero, their energies agreed within 0.13 meV per atom in nine of ten, but about one magnetic run in fifty ended in another state."}, "notes": ["The moments are spins alone, and a site's is that within a sphere whose radius is about 0.4 of its atom's shortest bond.", "A label such as O1 counts that element's sites, in the structure's order.", "The values with spin–orbit coupling rest on a further run, with no atom moved and the spins started along c. All the others leave it out.", "In our tests on oxides, the gap in r²SCAN with a U missed measured ones by 0.5 eV on average, and was about as often too wide as too narrow.", "With spin–orbit coupling a gap in r²SCAN+U is usually too narrow, so it needn't be nearer the real one than the gap without."], "caution": "Some of these results are doubtful; see the notes after them.", "structure": {"cell": {"a": 9.652, "b": 5.585, "c": 9.757, "beta": 105.85}, "sites": [["Bi", "8f", 0.1341, 0.2091, 0.6262], ["Fe", "4e", 0, 0.2471, 0.25], ["Ti", "4c", 0.25, 0.25, 0], ["O", "8f", 0.0844, 0.1857, 0.079], ["O", "8f", 0.1598, 0.0449, 0.8384], ["O", "8f", 0.1653, 0.4595, 0.3904]], "relaxed_in": "r²SCAN+U (U = 2.5 eV on Fe and 1.4 eV on Ti)", "starting_structure": "a calculated one from the Open Quantum Materials Database"}, "values": {"magnetic_order": "antiferromagnetic", "kind_of_order_is_decided_in_this_method": true, "net_moment_μB_per_formula_unit": 0.0, "site_moments_μB": {"Fe": [3.45, -3.45], "O1": [0.04, -0.04]}, "with_spin_orbit": {"sizes_of_spin_moments_μB": {"Fe": 3.45}}, "without_it_on_the_same_k_points": {"sizes_of_spin_moments_μB": {"Fe": 3.45}}, "list_of_orders": [{"order": "spins opposed in 2/3 of the Fe–Fe pairs at 5.58 Å, half at 5.61 Å and half at 5.64 Å", "energy_meV_per_magnetic_atom": -2.5}, {"order": "the ground state's order (spins opposed in none of the Fe–Fe pairs at 5.58 Å, all at 5.61 Å and all at 5.64 Å)", "energy_meV_per_magnetic_atom": -2.4}, {"order": "spins opposed in 2/3 of the Fe–Fe pairs at 5.58 Å, none at 5.61 Å and none at 5.64 Å", "energy_meV_per_magnetic_atom": -2.1}, {"order": "spins opposed in 2/3 of the Fe–Fe pairs at 5.58 Å, all at 5.61 Å and none at 5.64 Å", "energy_meV_per_magnetic_atom": -1.4}, {"order": "parallel spins", "energy_meV_per_magnetic_atom": 0}]}, "ground_state": {"method": "r²SCAN+U", "program": "dft", "energy_above_hull_meV_per_atom": 45}, "notes_on_the_results": {"notes": ["By their coarse meshes of k-points, the list's energies can be several meV off.", "Another structure of this formula, one from the Materials Project in space group P1, lies 5 meV per atom below the crystal.", "Spins are parallel out to 5.58 Å, and opposed in all of the Fe–Fe pairs at 5.61 Å and in all at 5.64 Å. The spins form alternating (001) layers, 4.7 Å apart.", "This is the lowest state found from 11 collinear starts. The list's distances and energies, per Fe, are from rougher runs with fewer k-points, on the structure relaxed from parallel spins. With the full k-points, and relaxed only where that promised a gain, this state lies 2.4 meV per Fe below parallel spins. Relaxing this order promised next to no gain, so its structure is the one to which the parallel start relaxed. The order that is lowest in the list has no final run to set against this one, so the pattern of the opposed spins is in doubt. The list leaves out further states, from −1.3 up.", "The electrons with a U may settle in several states, and this is the lowest that a search found in this cell."]}}